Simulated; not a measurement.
{"formula": "CuCo2(PO4)2", "space_group": "P-1", "property": "refractive index and optical absorption", "method": {"name": "r²SCAN+U by independent particles, moved to HSE06's gap, without excitons, local fields, phonons or spin–orbit coupling", "program": "dft", "known_error": "We have no test on magnets, and in our tests on 54 other crystals with direct gaps over 1.2 eV, it missed the refractive index measured below the gap by 3% on average."}, "notes": ["The onsets share the error of HSE06's gap. In our tests on 44 magnetic insulators of 3d metals, HSE06 missed the measured gap, mostly an edge of absorption, by 0.7 eV on average, and was usually too wide.", "The remaining notes are on the crystal's structure and ground state.", "r²SCAN+U can choose the wrong magnetic order, or give one to a crystal that really has none."], "caution": "Some of these results are doubtful; see the notes after them.", "values": {"refractive_index_at_long_wavelengths": 1.77, "electronic_permittivity": 3.13, "refractive_index_at_589_nm": 1.8, "refractive_index_at_589_nm_by_polarisation": {"at 18° from c": 1.71, "at 23° from b": 1.81, "at 40° from a": 1.87}, "birefringence_at_long_wavelengths": 0.131, "birefringence_at_589_nm": 0.16, "abbe_number": 30, "onset_of_direct_absorption_at_1_per_μm_eV": 3.69, "onset_above_band_gap_eV": 0.3, "onset_of_direct_absorption_at_10_per_μm_eV": 4.09, "direct_absorption_at_589_nm_per_μm": 0, "efficiency_of_an_ideal_solar_cell_0.5_μm_thick_by_direct_absorption_percent": 0.7}, "structure": {"cell": {"a": 4.819, "b": 5.241, "c": 6.482, "alpha": 72.38, "beta": 86.6, "gamma": 68.45}, "sites": [["Cu", "1a", 0, 0, 0], ["Co", "2i", 0.289, 0.2486, 0.3171], ["P", "2i", 0.3608, 0.3522, 0.782], ["O", "2i", 0.1546, 0.6584, 0.6684], ["O", "2i", 0.2361, 0.2242, -0.0022], ["O", "2i", 0.3281, 0.6442, 0.1687], ["O", "2i", 0.3969, 0.1552, 0.638]], "relaxed_in": "r²SCAN+U (U = 2.3 eV on Co)", "starting_structure": "a calculated one from the Open Quantum Materials Database"}, "ground_state": {"method": "r²SCAN+U", "program": "dft", "energy_above_hull_meV_per_atom": 0, "magnetic_order": "antiferromagnetic", "kind_of_order_is_decided_in_this_method": false}, "notes_on_the_results": {"notes": ["Every transition is moved up by 1.81 eV, which makes the least direct gap 3.47 eV, as in HSE06. The band gap in HSE06 is 3.39 eV, and without phonons nothing is absorbed between the two.", "The transition across r²SCAN+U's least direct gap is forbidden or nearly so: its Kane energy 2|p|²/m is under 0.01 eV. No transition at that point up to 3.0 eV higher has a mean Kane energy of 1 eV.", "Some polarisation reaches 1 per μm at 3.61 eV, and at 4.14 eV all of them do, a spread of 0.53 eV. The first polarisation lies at 29° from a and the last at 17° from c, 59° apart.", "Up to 10 eV, the mean ε₂, smoothed, has peaks of 1.6 at 4.2 eV, 0.73 at 6.1 eV and 1.2 at 8.4 eV.", "The shift exceeds the gap that it corrects, so the strength of the absorption near the edge is uncertain. Where that absorption is strong, the index is uncertain too, even at long wavelengths. In a magnet one shift for all transitions is crude, and those within an ion's own shell, which colour many such crystals, are missing.", "The remaining notes are on the crystal's structure and ground state.", "The magnetic order is undecided, since the lowest states are too close to rank with confidence.", "The crystal has moments on Cu, which has no U, and in our tests on such compounds the gap in r²SCAN+U was typically a third of HSE06's."]}, "run_times": {"this_property": ["HSE06 single point with band energies (26 atoms, 30 k-points, bands at 8 k-points, spin-polarised): 95 s on 16 vCPUs (AMD EPYC).", "r²SCAN+U single point with independent-particle optics, 2 runs (26 atoms, 176 k-points, spin-polarised): 78 s (1 k-point for the optics, 55 empty bands) and 17 min (88 empty bands) on 16 vCPUs (AMD EPYC).", "Together these used 5.4 vCPU-hours."]}}